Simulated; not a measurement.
{"formula": "Ga2S3", "space_group": "Cc", "property": "point defect", "of": {"defect": "Cl on S's site", "site": ["S", "4a", 0.202, 0.0894, 0.6343]}, "method": {"name": "HSE06 supercell at one k-point, with the atoms held where r²SCAN left them after a search in PBEsol, and corrected for its size", "program": "VASP 6.6.1, with our DFT code for the band gap and the permittivities, and pydefect 0.10.1 for the correction", "known_error": "Twenty donors' levels were 0.13 eV from measured ones on average, but the eight deeper than 0.1 eV were 0.3 off and the worst 1.2."}, "notes": ["Only the nearest neighbours are listed, so longer bonds may be left out.", "The remaining notes are on the crystal's structure and ground state.", "The gap in r²SCAN is typically 20 to 30% too narrow, by our tests."], "caution": "Some of these results are doubtful; see the notes after them.", "values": {"host_band_gap_eV": 2.94, "stable_charges": null, "transition_levels": [{"charges": "+1/-1", "above_valence_band_eV": null, "below_conduction_band_eV": null}]}, "structure": {"cell": {"a": 11.254, "b": 6.459, "c": 7.059, "beta": 121.07}, "sites": [["Ga", "4a", 0, 0.0663, 0], ["Ga", "4a", 0.159, 0.4024, 0.4902], ["S", "4a", 0.0304, 0.4128, 0.1076], ["S", "4a", 0.202, 0.0894, 0.6343], ["S", "4a", 0.3631, 0.4129, 0.117]], "relaxed_in": "r²SCAN", "starting_structure": "a measured one from the Crystallography Open Database"}, "ground_state": {"method": "r²SCAN", "program": "our DFT code", "energy_above_hull_meV_per_atom": 0, "magnetic_order": "none"}, "notes_on_the_results": {"notes": ["Charges from +1 to −3 were calculated, in a supercell of 50 atoms whose images lie 9.7 Å apart. There, at one mean-value k-point, away from Γ, VASP relaxed 20 defect structures with PBEsol, and then, with r²SCAN, the best at each charge that the defect held. A relaxation stops, often at its first step in the second functional, once it is predicted to gain under 4 meV more in the first or 8 meV in the second, and that gain is counted. One that runs out of steps may have up to 50 meV left. The size correction (after Kumagai and Oba) uses a static permittivity of 7.8 to 11.7 by axis. Of three sites it is on the one that is lowest at a charge of +1, by 0.18 and 0.57 eV in PBEsol. Its other charges were started only there, and on another site its levels may differ.", "VASP then ran HSE06 on five of the defect's structures and on the perfect cell, with the atoms held. Those are the states that were stable in r²SCAN or might become so, and the hybrid hasn't tested any other charge. The valence-band top is the perfect cell's highest level, moved by r²SCAN's step from its k-point to the true top, and the gap of 2.9 eV is HSE06's by our DFT code.", "As the Fermi level rises through the gap, the defect's charge seems to go from +1 to −1. (+1/−1) isn't settled: at a charge of 0, the study in r²SCAN, with self-interaction taken out, traps its electron, and the hybrid binds it less than that study does, and by under 0.6 eV if at all, on a structure from that study. Whatever that state's energy, the charges +1 and −1 cross 2.25 eV above the valence-band top and 0.69 eV below the conduction-band bottom, so the donor level is at least that deep. The charge of −1 may not be stable at all, since the state at a charge of 0 may lie lower.", "Counting from the valence-band top, the study from r²SCAN's energies, in the same gap, has (+1/0) at 2.11 eV; (0/−1) unsettled at 2.24 eV. That study's energy at a charge of 0 isn't plain r²SCAN's, whose self-interaction tends to spread a carrier. The trapped electron's energy is taken from its orbital, as calculated in the same structure without that carrier. Not all of that study's levels are settled.", "At a charge of +1, it has 2 Ga at 2.32 Å, where S had 2 Ga at 2.20 Å. At a charge of −1, it has 1 Ga at 2.24 Å, where S had 2 Ga at 2.20 Å, and lies 1.0 Å off the site.", "With self-interaction taken out, the study in r²SCAN traps an electron 0.84 eV from the conduction-band bottom, at a charge of 0. Methods can differ by half an eV or more on such a carrier, even on one structure.", "These further numbers aren't settled. A state at a charge of 0 isn't counted, since a carrier is bound less than in r²SCAN with its self-interaction taken out. If it is counted, then by HSE06's own states, at +1, 0, −1 and −2, the metastable (+1/0) lies 0.51 eV below the conduction-band bottom.", "HSE06 often makes so wide a gap too narrow, by a few tenths of an eV or, in the widest, by over 2 eV, so levels may lie further from one edge or both than is given, and one just inside the true gap may be missed."]}, "run_times": {"this_property": ["Our DFT code, r²SCAN single point (10 atoms, 48 k-points): 10 s on 4 vCPUs (AMD EPYC).", "Our DFT code, HSE06 single point with band energies (10 atoms, 48 k-points, bands at 3 k-points): 65 s on 16 vCPUs (AMD EPYC).", "Our DFT code, r²SCAN single point with band energies (10 atoms, 100 k-points, bands at 4 k-points): 10 s on 4 vCPUs (AMD EPYC).", "Our DFT code, r²SCAN DFPT Γ-point phonons, permittivity and Born charges with their ground state (10 atoms, 72 k-points, further k-points of its own for the field's response): 42 s on 16 vCPUs (AMD EPYC).", "pydefect, finite-size charge corrections, 27 runs: 2 to 4 s each on 4 vCPUs, summing to 72 s.", "Its runs, timed or not, include those on the perfect crystal, and the semilocal search for the defect's structures."]}}